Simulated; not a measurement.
{"formula": "Ba3NiON2", "space_group": "P4/mmm", "property": "phonon spectrum", "method": {"name": "harmonic phonons by finite displacements in r²SCAN", "program": "The DFT code for the forces and phonopy 4.13 for the interpolation, with our own scripts for the force constants and sums", "known_error": "In our tests of r²SCAN on magnetic insulators, mostly with a U, the highest optical frequency at Γ, without any longitudinal shift, was typically 1% from the measured one and at worst 35% (17 crystals), and the entropy, which lacks the spins' part, up to 22% too low (4)."}, "notes": ["The force constants are from frozen waves at 8 distinct wavevectors, on a superlattice that is at least 8 Å across.", "Its magnetic state has less symmetry than its space group, as has any distortion that comes with it, which can split modes, and where it makes two kinds of one named point, the softer is listed.", "The LO–TO splitting is from Born charges and ε∞ found by perturbation theory with PBEsol+U, on the crystal as relaxed in PBEsol+U, with a U of 6.2 eV on Ni, so the longitudinal modes and the highest frequency are less sure than the rest.", "The optical frequencies at Γ are without the shift of the longitudinal modes.", "On a superlattice under 10 Å across the displacements may be off by 5% or more, since it has few of the long waves on which they rest.", "The sums over the modes are given whether or not the crystal survives to each temperature, and leave out anharmonicity, thermal expansion and the spins' part.", "An instability between the calculated wavevectors could be missed, as could a weak one to a uniform strain.", "The Debye temperature is that of a Debye spectrum with the same mean frequency, and can lie far from the usual one, which rests on the sound waves.", "The dispersion's lines are in the reciprocal axes of the conventional cell, and run from Γ up to the wave that doubles the primitive cell. A point with * is interpolated, which is least sure for the lowest branches, and can make a real mode imaginary. At ζ = 0 the longitudinal modes have their shift for that direction. On a superlattice under 10 Å across, a low mode with * can be off by half or more, as one was in our test of HfVGe. The moments make some equivalent directions unlike. Each line is only one of those, and its indices don't say which.", "The remaining notes are on the crystal's structure and ground state.", "r²SCAN can choose the wrong magnetic order, or give one to a crystal that really has none."], "caution": "The crystal's structure or ground state is in some doubt; see the notes after the results.", "values": {"has_imaginary_modes": false, "highest_frequency_cm-1": 796, "optical_frequencies_at_gamma_cm-1": [55, 55, 63, 63, 93, 93, 113, 126, 127, 129, 130, 175, 180, 260, 261, 266, 732, 745], "highest_longitudinal_frequency_at_gamma_cm-1": 790, "frequencies_at_zone_boundary_cm-1": {"Z": [29, 29, 42, 42, 61, 61, 78, 81, 98, 99, 129, 130, 131, 168, 172, 182, 261, 265, 348, 725, 796], "R": [46, 60, 71, 77, 80, 88, 104, 134, 136, 138, 149, 158, 172, 215, 243, 278, 296, 318, 354, 692, 745], "X": [46, 72, 74, 75, 77, 78, 97, 131, 133, 135, 139, 168, 172, 220, 224, 278, 297, 341, 341, 710, 717], "M": [70, 72, 73, 79, 88, 90, 108, 111, 112, 113, 139, 140, 165, 166, 208, 209, 245, 271, 272, 708, 721], "A": [75, 75, 85, 92, 95, 96, 98, 98, 98, 143, 144, 144, 164, 164, 205, 206, 252, 270, 271, 692, 745]}, "dispersion_cm-1": {"(ζ, 0, 0)": {"ζ = 0": [0, 0, 0, 55, 63, 63, 70, 93, 104, 113, 126, 127, 130, 175, 180, 198, 260, 266, 333, 732, 745], "ζ = 1/8*": [22, 24, 45, 59, 65, 71, 77, 107, 113, 123, 127, 131, 132, 185, 186, 205, 268, 273, 335, 728, 740], "ζ = 1/4*": [39, 43, 67, 69, 77, 78, 90, 114, 124, 130, 130, 139, 162, 200, 204, 237, 272, 302, 339, 720, 730], "ζ = 3/8*": [44, 62, 72, 73, 80, 80, 103, 116, 134, 134, 135, 162, 168, 214, 219, 278, 279, 330, 341, 712, 720], "ζ = 1/2": [46, 72, 74, 76, 77, 78, 96, 130, 133, 135, 139, 169, 171, 220, 225, 280, 298, 340, 341, 710, 716]}, "(ζ, ζ, 0)": {"ζ = 0": [0, 0, 0, 55, 63, 63, 70, 93, 104, 113, 126, 127, 129, 175, 180, 198, 260, 263, 335, 732, 745], "ζ = 1/8*": [30, 38, 55, 69, 72, 73, 75, 113, 121, 126, 132, 137, 144, 183, 202, 204, 270, 279, 333, 725, 737], "ζ = 1/4*": [55, 61, 67, 76, 92, 93, 100, 104, 121, 124, 144, 152, 184, 197, 215, 230, 279, 292, 318, 714, 724], "ζ = 3/8*": [68, 72, 74, 81, 96, 99, 102, 107, 113, 123, 144, 146, 178, 190, 205, 222, 269, 276, 288, 709, 720], "ζ = 1/2": [70, 72, 73, 79, 88, 90, 108, 111, 112, 113, 139, 140, 165, 166, 208, 209, 245, 271, 272, 708, 721]}, "(0, 0, ζ)": {"ζ = 0": [0, 0, 0, 55, 55, 63, 63, 93, 93, 120, 127, 129, 130, 160, 175, 180, 261, 266, 346, 732, 790], "ζ = 1/8*": [8, 9, 23, 54, 54, 62, 62, 94, 94, 117, 126, 129, 130, 164, 174, 179, 261, 266, 346, 731, 791], "ζ = 1/4*": [17, 17, 44, 50, 50, 62, 62, 96, 96, 107, 128, 129, 130, 172, 172, 176, 261, 265, 347, 729, 793], "ζ = 3/8*": [25, 25, 45, 45, 61, 61, 62, 94, 98, 98, 129, 130, 130, 169, 173, 180, 261, 265, 348, 726, 795], "ζ = 1/2": [29, 29, 42, 42, 61, 61, 78, 81, 98, 99, 129, 130, 131, 168, 172, 182, 261, 265, 348, 725, 796]}}, "density_of_states": {"bin_width_cm-1": 40, "percent_of_modes": [1, 19, 20, 18, 7, 9, 9, 4, 4, 0, 0, 0, 0, 0, 0, 0, 0, 5, 4, 0]}, "mean_frequency_cm-1": 206, "mean_frequency_by_element_cm-1": {"Ba": 92, "Ni": 208, "O": 209, "N": 376}, "debye_temperature_of_the_mean_frequency_K": 396, "widest_gap_cm-1": 338, "branch_groups": [{"branches": 19, "range_cm-1": [0, 354], "kinetic_energy_percent": {"Ba": 47, "N": 23, "O": 16, "Ni": 14}}, {"branches": 2, "range_cm-1": [692, 796], "kinetic_energy_percent": {"N": 84, "Ni": 15}}], "zero_point_energy_meV_per_atom": 38.4, "vibrational_free_energy_meV_per_atom": {"50 K": 38, "100 K": 33, "200 K": 13, "298 K": -18, "600 K": -152, "1000 K": -388}, "vibrational_entropy_J_per_K_mol_atoms": {"50 K": 4.6, "100 K": 12.8, "200 K": 25.4, "298 K": 33.9, "600 K": 50.2, "1000 K": 62.7}, "isochoric_heat_capacity_J_per_K_mol_atoms": {"50 K": 8.4, "100 K": 15.4, "200 K": 20.4, "298 K": 22.3, "600 K": 24.1, "1000 K": 24.6}, "isochoric_specific_heat_at_298_K_J_per_g_K": 0.303, "mean_on_site_force_constant_N_per_m": {"Ba": 79, "Ni": 270, "O": 46, "N": 158}, "rms_displacement_along_one_axis_at_298_K_Å": {"Ba": 0.099, "Ni": 0.091, "O": 0.132, "N": 0.108}, "rms_displacement_along_one_axis_at_0_K_Å": {"Ba": 0.039, "Ni": 0.045, "O": 0.076, "N": 0.067}, "rms_displacement_by_axis_at_298_K_Å": {"Ba": {"c": 0.095, "perpendicular to c": 0.101}, "Ni": {"c": 0.091, "perpendicular to c": 0.09}, "O": {"c": 0.109, "perpendicular to c": 0.142}, "N": {"c": 0.098, "perpendicular to c": 0.113}}}, "structure": {"cell": {"a": 4.041, "c": 9.165}, "sites": [["Ba", "1a", 0, 0, 0], ["Ba", "2h", 0.5, 0.5, 0.2937], ["Ni", "1b", 0, 0, 0.5], ["O", "1c", 0.5, 0.5, 0], ["N", "2g", 0, 0, 0.3103]], "relaxed_in": "r²SCAN", "starting_structure": "a calculated one, made by putting other elements into a structure from the Materials Project or the Crystallography Open Database and relaxing it with the learned potential PET-OMat"}, "ground_state": {"method": "r²SCAN", "program": "dft", "energy_above_hull_meV_per_atom": 4, "magnetic_order": "antiferromagnetic", "kind_of_order_is_decided_in_this_method": false}, "notes_on_the_results": {"notes": ["The zone's boundary is listed only where a wave doubles the cell. The softest mode there has 95% of its kinetic energy on Ba, and moves the atoms mostly perpendicular to c. Ba moves furthest.", "The forces are those of its calculated antiferromagnetic order at 0 K.", "The remaining notes are on the crystal's structure and ground state.", "The magnetic order is undecided, since the states that were compared may fill their orbitals differently.", "Without a U, the gap in r²SCAN of a compound with moments on an open d shell can be several times too narrow."]}, "run_times": {"this_property": ["r²SCAN single point (14 atoms, 72 k-points, spin-polarised): 29 s on 4 vCPUs (AMD EPYC).", "r²SCAN single point, 39 runs (spin-polarised): from 12 s to 34 s (both of those: 14 atoms, 72 k-points) on 16 vCPUs (AMD EPYC), summing to 16 min.", "PBEsol+U single point, 3 runs (14 atoms, spin-polarised): from 11 s (32 k-points) to 26 s (120 k-points) on 4 vCPUs (AMD EPYC), summing to 62 s.", "PBEsol+U relaxation (14 atoms, 64 k-points, spin-polarised, 6 steps): 11 s on 16 vCPUs (AMD EPYC).", "PBEsol+U single point with band energies, 2 runs (14 atoms, 120 k-points, spin-polarised): 11 s (bands at 25 k-points) and 16 s (bands at 66 k-points) on 16 vCPUs (AMD EPYC).", "PBEsol+U DFPT permittivity and Born charges with their ground state (14 atoms, 72 k-points, further k-points of its own for the field's response, spin-polarised): 1.7 min on 16 vCPUs (AMD EPYC).", "phonopy, phonon spectrum and thermal properties from given force constants (7 atoms): 2 s on 4 vCPUs (Intel Xeon).", "phonopy, phonon density of states from given force constants (7 atoms): 2 s on 4 vCPUs (Intel Xeon).", "phonopy, phonon dispersion from given force constants (7 atoms): 1 s on 4 vCPUs (Intel Xeon).", "Together these used 4.9 vCPU-hours."]}}